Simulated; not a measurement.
{"formula": "KMnGeF5", "space_group": "C2/c", "property": "band gap", "method": {"name": "HSE06, without phonons or spin–orbit coupling", "program": "dft"}, "notes": ["Excitations within a partly filled d shell can absorb light far below this gap.", "Coordinates of k are in the reciprocal axes of the conventional cell.", "The remaining notes are on the crystal's structure and ground state.", "r²SCAN+U can choose the wrong magnetic order, or give one to a crystal that really has none."], "structure": {"cell": {"a": 7.903, "b": 9.429, "c": 7.989, "beta": 114.92}, "sites": [["K", "4e", 0, 0.069, 0.25], ["Mn", "4c", 0.25, 0.25, 0], ["Ge", "4e", 0, 0.4774, 0.25], ["F", "4e", 0, 0.7822, 0.25], ["F", "8f", 0.0672, 0.3288, 0.126], ["F", "8f", 0.2118, 0.0387, 0.0634]], "relaxed_in": "r²SCAN+U (U = 1.7 eV on Mn)", "starting_structure": "a calculated one from the Alexandria database"}, "values": {"band_gap_eV": 4.84, "gap_type": "indirect, but nearly direct", "valence_top_at": "zone-boundary point k = (0.5, 0.5, 0)", "conduction_bottom_at": "Γ", "least_direct_gap_eV": 4.85, "least_direct_gap_at": "zone-boundary point k = (0.5, 0.5, 0)", "sizes_of_the_largest_moments_within_atomic_spheres_μB": {"Mn": 4.27}}, "ground_state": {"method": "r²SCAN+U", "program": "dft", "energy_above_hull_meV_per_atom": 182, "band_gap_eV": 3.84, "magnetic_order": "antiferromagnetic"}, "notes_on_the_results": {"on_the_method": {"known_error": "We have no test on such salts of divalent manganese, and in our tests on ten ionic halides without moments, to which it gave 4 to 6 eV, HSE06 was 1.1 to 2.6 eV narrower than the measured band gap."}}, "run_times": {"this_property": ["HSE06 single point with band energies (16 atoms, 3×3×3 k-mesh, bands at 6 k-points, spin-polarised): 51 s on 16 vCPUs (Intel Xeon)."]}}